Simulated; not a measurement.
{"material": "amorphous Ga₂₀Ge₁₆S₅₀Se₁₄", "nominal_atomic_percent": {"Ga": 20.0, "Ge": 16.0, "S": 50.0, "Se": 14.0}, "how_its_cells_were_made": "A learned potential (a NEP) cooled 6 melts of about 100 atoms (starting temperature 1200 K) at 0.7 K/ps, under 0.3 GPa, and another, PET-MAD, annealed them. VASP, in r²SCAN+rVV10 without spin, then relaxed each glass's atoms and volume at 0 K. The melts were cooled under a load, which was chosen to bring six trial glasses near their measured densities. So fast a quench leaves more disorder than a real glass has, and the composition may really crystallise or unmix.", "cell": "Number 4 of 6. One cell's values scatter about the glass's.", "atoms_in_the_cell": {"Ga": 20, "Ge": 16, "S": 50, "Se": 14}, "structure": {"method": "A learned potential's quench, last relaxed in r²SCAN+rVV10 by our DFT code.", "cubic_cell_side_angstrom": 13.748, "positions_angstrom": {"Ga": [[13.67, 2.36, 11.54], [11.03, 0.54, 6.32], [13.67, 1.04, 8.8], [8.55, 12.92, 4.83], [7.56, 8.18, 0.6], [11.32, 6.42, 10.11], [12.72, 7.39, 13.16], [10.66, 2.27, 0.73], [4.97, 7.63, 5.6], [1.63, 6.5, 10.41], [4.64, 10.65, 13.39], [0.3, 10.42, 6.36], [5.47, 7.21, 12.19], [5.14, 10.77, 6.67], [10.9, 10.79, 4.79], [10.36, 0.24, 12.32], [4.38, 3.54, 1.97], [11.02, 8.3, 7.73], [3.13, 3.85, 12.2], [7.59, 9.74, 3.54]], "Ge": [[4.6, 1.13, 0.32], [8.25, 2.54, 6.03], [11.02, 3.27, 4.24], [13.62, 10.75, 2.77], [0.92, 10.32, 13.47], [2.48, 5.43, 4.02], [6.36, 12.58, 1.97], [5.47, 4.29, 5.08], [0.2, 4.77, 1.94], [2.51, 12.87, 7.65], [7.5, 9.85, 11.3], [9.29, 5.27, 12.91], [2.86, 0.71, 10.76], [1.95, 7.87, 7.78], [10.14, 12.75, 9.76], [10.12, 5.65, 6.56]], "S": [[3.3, 3.81, 5.26], [3.88, 13.06, 9.41], [6.28, 5.96, 6.26], [11.53, 2.28, 12.34], [3.88, 12.49, 5.98], [11.76, 10.3, 6.83], [8.95, 9.16, 12.78], [7.11, 6.05, 13.4], [3.29, 6.18, 12.08], [9.13, 7.62, 6.68], [13.28, 3.12, 9.45], [11.37, 12.13, 11.43], [3.22, 13.67, 12.82], [3.71, 1.42, 2.32], [6.69, 0.37, 0.34], [11.98, 6.1, 7.83], [12.08, 2.47, 6.0], [1.32, 0.89, 7.06], [0.64, 0.17, 10.85], [6.11, 4.5, 2.98], [8.95, 2.5, 3.93], [8.85, 0.55, 10.56], [10.73, 5.48, 4.44], [6.21, 8.28, 10.37], [5.56, 9.69, 4.66], [2.66, 5.05, 1.79], [1.25, 3.11, 13.19], [9.6, 5.08, 10.74], [0.31, 5.13, 4.23], [10.85, 13.09, 4.34], [5.02, 3.27, 13.44], [0.59, 11.79, 4.56], [1.12, 8.58, 9.72], [1.16, 11.24, 8.26], [6.07, 2.46, 6.22], [12.87, 9.52, 12.52], [3.42, 7.38, 4.03], [5.23, 8.53, 0.33], [10.98, 8.65, 9.94], [8.69, 10.66, 5.36], [0.74, 8.24, 6.01], [8.76, 0.47, 6.85], [10.01, 0.11, 0.78], [12.18, 2.73, 2.4], [0.07, 7.27, 1.45], [11.84, 13.29, 8.2], [8.79, 3.49, 0.38], [7.93, 11.1, 1.75], [8.19, 7.79, 2.71], [9.09, 3.93, 7.54]], "Se": [[6.49, 13.69, 4.02], [0.39, 12.26, 0.99], [1.45, 9.0, 1.76], [2.16, 5.57, 8.27], [11.59, 9.6, 2.87], [6.2, 11.73, 11.9], [10.77, 6.54, 0.52], [4.26, 8.7, 7.7], [3.49, 2.85, 10.08], [4.16, 11.75, 1.7], [2.69, 10.38, 11.96], [8.57, 10.66, 9.07], [6.65, 11.85, 8.31], [13.28, 5.73, 11.49]]}}, "density": {"method": "The volume that VASP's r²SCAN+rVV10 gave after the learned potential's quench.", "known_error": "It was about 4% under the measured density in 32 chalcogenide glasses and films.", "g_per_cm3": 3.36}, "thermal_conductivity": {"method": "Calculated by the harmonic theory of Allen and Feldman, in r²SCAN+rVV10 without spin, by our plane-wave PAW DFT code. That relaxed the cell's atoms again at its volume, to 0.003 eV/Å, and found its force constants by perturbation theory, at 420 eV and Γ. They were interpolated to 4×4×4 wavevectors. The long-ranged forces of the Born charges are left out in this cell, where the filled and empty levels at that k-point, which may be a defect's, lie within 0.5 eV, and the levels there are smeared by 0.05 eV. A mode's diffusivity sums its couplings to the others by the heat flux, and we gave that sum's delta function a Gaussian's standard deviation of 0.59 meV, which is four spacings of the lower half of the modes. The modes have Bose–Einstein statistics, and the structure is frozen at every temperature. Anharmonicity, the long free paths of sound waves, any electrons' heat and a film's interfaces are left out.", "known_error": "It usually reads low, and it failed its check on changes. For about 35 chalcogenide glasses and films at room temperature, it gave a median of about 0.75 of the measured value, and 0.6 to 1.15 for eight in ten. Most bulk selenides read about 0.7, as did Ge₂Sb₂Te₅, the best-measured film, while one laboratory's films and two Te-rich glasses mostly read high. It followed the changes among bulk Ge–Ga–Se glasses, but among like tellurides it did worse than assuming none. Other temperatures are unchecked, and many such glasses soften or crystallise below 600 K.", "at_300_k_w_per_m_k": 0.221, "along_x_y_and_z_at_300_k_w_per_m_k": [0.215, 0.22, 0.228], "by_temperature_w_per_m_k": {"100 K": 0.184, "150 K": 0.203, "200 K": 0.213, "250 K": 0.218, "300 K": 0.221, "400 K": 0.225, "500 K": 0.226, "600 K": 0.227}}, "run_times": ["r²SCAN+rVV10 relaxation, perturbation theory and Allen–Feldman sums in our DFT code (100 atoms): 2,131 s on 16 vCPUs (AMD EPYC)."]}